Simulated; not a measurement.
{"formula": "MnPSe3", "space_group": "R-3", "property": "electronic permittivity and Born charges", "method": {"name": "HSE06 perturbation theory, with the ions held, on the structure from r²SCAN+rVV10, in its magnetic order", "program": "dft", "known_error": "In our tests of HSE06 on 15 magnetic insulators, beside four in which it gave no value or didn't finish, the electronic permittivity was typically 6% from the measured one, and no crystal's mean error was much over 10%, except in two compounds of Eu, whose values were 20 and 51% too high, but no tested crystal was made of layers or chains."}, "notes": ["The indices and the reflectance, at normal incidence, hold well below the gap and above the vibrations, and the polarisability is by Clausius and Mossotti's relation. A single permittivity is a mean over directions, and the single index and the reflectance follow from the mean electronic permittivity. The principal indices are listed lowest first, and the birefringence is their spread.", "Tensors have x along a and y in the plane of a and b, and a Born tensor is that of the atom at its site's listed position, with a row for each direction of the field.", "The structure's stability wasn't tested in HSE06.", "The remaining notes are on the crystal's structure and ground state.", "Without a U, the gap in r²SCAN+rVV10 of a compound with moments on an open d shell can be several times too narrow.", "r²SCAN+rVV10 can choose the wrong magnetic order, or give one to a crystal that really has none."], "values": {"electronic_permittivity": 6.69, "refractive_index": 2.59, "principal_refractive_indices": [2.206, 2.757, 2.757], "birefringence": 0.551, "reflectance_below_the_gap": 0.196, "electronic_polarisability_Å3_per_formula_unit": 18.3, "electronic_permittivity_tensor": [[7.6, 0, 0], [0, 7.6, 0], [0, 0, 4.87]], "born_charges_e": [{"site": "Mn", "mean": 2.2, "tensor": [[2.65, 0.01, 0], [-0.01, 2.65, 0], [0, 0, 1.29]]}, {"site": "P", "mean": 1.78, "tensor": [[2.44, 0.02, 0], [-0.02, 2.44, 0], [0, 0, 0.46]]}, {"site": "Se", "mean": -1.33, "tensor": [[-1.56, -0.19, -0.1], [-0.17, -1.84, -0.25], [0, -0.04, -0.58]]}]}, "structure": {"cell": {"a": 6.354, "c": 20.072}, "sites": [["Mn", "6c", 0, 0, 0.1675], ["P", "6c", 0, 0, 0.4446], ["Se", "18f", -0.0009, 0.3351, 0.2512]], "relaxed_in": "r²SCAN+rVV10", "starting_structure": "a calculated one from the Materials Project"}, "ground_state": {"method": "r²SCAN+rVV10", "program": "dft", "energy_above_hull_meV_per_atom": 0, "magnetic_order": "antiferromagnetic"}, "notes_on_the_results": {"notes": ["The field's first k-mesh was too coarse, so HSE06's response is from a finer one."]}, "run_times": {"this_property": ["HSE06 single point (10 atoms, 25 k-points, spin-polarised): 33 s on 16 vCPUs (AMD EPYC).", "HSE06 DFPT permittivity and Born charges with their ground state, 2 runs (10 atoms, spin-polarised): 15 min (25 k-points) and 74 min (81 k-points) on 32 vCPUs (AMD EPYC).", "PBEsol+U single point, 2 runs (10 atoms, spin-polarised): 11 s (50 k-points) and 30 s (196 k-points) on 4 vCPUs (AMD EPYC).", "PBEsol+U single point with band energies, 3 runs (10 atoms, 196 k-points, spin-polarised): from 19 s (bands at 45 k-points) to 20 s (bands at 46 k-points) on 16 vCPUs (AMD EPYC), summing to 59 s.", "PBEsol+U DFPT permittivity and Born charges with their ground state, 2 runs (10 atoms, spin-polarised): 50 s (25 k-points) and 5.0 min (81 k-points, 200-point k-mesh for the field's response in a reduced basis) on 16 vCPUs (AMD EPYC).", "Together these used 50 vCPU-hours."]}}